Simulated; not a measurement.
{"subject": "Diffusion of one Mo adatom on Al(111) with Pb in a quarter of its top layer", "series": ["Adatoms on Al(111) with Pb in a quarter of its top layer, in which the adatom changes", "Mo adatoms on Al(111), with a solute in a quarter of its top layer, in which the solute changes"], "substrate": "The cell has Al₆₀Pb₄ and one adatom, in 11.28 × 11.28 Å at 60°, and is 22.4 Å high. It was cut from the fcc crystal (a = 3.990 Å in r²SCAN+rVV10), with close-packed rows along x, and its lowest 32 atoms are held. The added element's arrangement is a chosen model, p(2×2), and wasn't compared with others, such as mixed, clustered or misfitted ones. The clean slab was relaxed in each semilocal method, also from one random shake, which found nothing lower by over 0.02 eV. No other reconstruction was tried, whatever the real face does.", "method": {"r²SCAN+rVV10": "Plane-wave PAW in the DFT code, with a cutoff of 450 eV (the middle of a smooth one), 3 × 3 k-points centred on Γ, Gaussian smearing of 0.15 eV extrapolated to zero, and a dipole correction. Spin is collinear, with a free moment. Each site and saddle is converged to 0.03 eV/Å on DFT's own forces, and each saddle's DFT curvature along its path is negative or nearly zero, unless a doubt says otherwise. Forces had an SCF tolerance of 1e-6 eV an atom, which is looser than the default. Each energy had the default, and the program's search for lower electronic states.", "PBEsol": "Converged in the same way at its own lattice constant (+0.6%), with a cutoff of 420 eV. Its points began at r²SCAN+rVV10's, and it had no search of its own for other sites or paths.", "RPBE": "Converged in the same way at its own lattice constant (+1.9%), with a cutoff of 420 eV. Its points began at r²SCAN+rVV10's, and it had no search of its own for other sites or paths.", "search": "The learned potential PET-MAD-S v1.6.0, corrected to this case's 57 r²SCAN+rVV10 points, proposed the structures. From 8 unlike places it found 3 sites and traced 1 path between sites, and 5 exchanges with one surface atom, of which DFT followed the lowest if it came within about 0.6 eV of the hops. Every energy here is DFT's, but which sites a saddle joins, and the stability of each point in other directions, rest on that corrected potential.", "left_out": "The energies have no zero-point or thermal part, and no spin–orbit coupling. The cell is neutral, and the surface has no defects but those named."}, "known_errors": ["No measurement on a strained, capped, alloyed or partly covered metal was compared. Against 87 measured barriers on flat faces, mostly of metals, r²SCAN+rVV10's median error is 26% (0.08 eV), more often too high than too low, which misses our mark of 20%. Between cases that share an adatom or a substrate and differ by over 0.1 eV, it has the right order in 169 of 186 pairs, with a mean error of 47% of the mean difference. The measurements have errors too, and those of different laboratories sometimes differ severalfold. On the 67 that all three have, the median errors are 25% in r²SCAN+rVV10, 26% in PBEsol and 19% in RPBE.", "Against 26 measured adsorption energies of metal atoms, nearly all on metals, r²SCAN+rVV10's median error is 26% (0.53 eV; always guessing the measured median gives 15%), and it binds too strongly in 21. That misses our mark of 10%.", "A harder search from other starts, begun on another potential, was made for 24 random cases of this sort. It changed none of 31 barriers by over 0.03 eV, and 2 more had a value in only one of the searches. Rearranged structures are only met by chance, and it met one over 0.1 eV below the usual search's lowest in 1 of those cases. In one its lowest site was 1.6 eV (20%) higher.", "In 15 random cases on flat metals, two more layers with a finer k-mesh and more vacuum changed barriers by a mean of 0.01 eV (2% of their mean size) and at most 0.03 eV, and adsorption energies by a mean of 0.04 eV (1% or less of their mean size) and at most 0.14 eV. In 1 case the larger cell gave no barrier. In one more the two cells' lowest sites were unlike structures, 2.8 eV apart.", "In 11 random cases on flat metals, a wider cell changed barriers by a mean of 0.01 eV (3% of their mean size) and at most 0.07 eV, and adsorption energies by a mean of 0.04 eV (1% of their mean size) and at most 0.11 eV. In one more the two cells' lowest sites were unlike structures, 1.1 eV apart."], "meanings": "An adsorption energy is from the clean slab and the free atom, and is negative where the atom binds. A barrier for hopping is the highest saddle on the lowest route that was found from the adatom's lowest site to a copy of it, less that site's energy. A structure counts as rearranged, and not as a site, if an atom of the slab has left its place, or if the adatom lies over 2 Å below where it would touch the slab from above (by covalent radii).", "doubts": ["Some of these results are doubtful; see the notes after them."], "energies_eV": {"barrier for hopping, in the easiest direction": {"r²SCAN+rVV10": 0.841, "PBEsol": 0.744, "RPBE": 0.749}, "adsorption energy": {"r²SCAN+rVV10": -3.464, "PBEsol": -4.549, "RPBE": -3.375}, "energy after an exchange, from the adatom's lowest site": {"r²SCAN+rVV10": -2.82}, "adsorption energy in the rearranged structure": {"r²SCAN+rVV10": -6.438}}, "not_found": ["r²SCAN+rVV10 has no barrier for exchange with a surface atom, as it didn't converge on a saddle at the top of the path."], "agreement_between_methods": ["The barrier for hopping spans 0.097 eV among these 3 methods, or 12% of their mean size.", "The adsorption energy spans 1.174 eV among these 3 methods, or 31% of their mean size.", "They agree on the sign of each energy that more than one of them gives."], "rates_per_second": {"about": "At 25, 100, 250 and 400 °C, for crossing one copy of that saddle from the site that its barrier counts from, by transition-state theory with no tunnelling or recrossing. The prefactors haven't been checked against measurements, and an error of 0.1 eV in a barrier changes a rate 49-fold at 25 °C and 5.6-fold at 400 °C.", "hopping, in the easiest direction": {"prefactor": "6.2e12, 7.8e12, 1.1e13, 1.4e13 (assumed to be kT/h, so these rates may be tenfold off or more)", "r²SCAN+rVV10": "3.8e-2, 3.4e1, 8.6e4, 7.1e6", "PBEsol": "1.6e0, 7.0e2, 7.4e5, 3.8e7", "RPBE": "1.4e0, 6.0e2, 6.6e5, 3.5e7", "fastest_over_slowest": "44, 20, 8.6, 5.3"}}, "routes_in_r²SCAN+rVV10": {"barrier for hopping, in the easiest direction": "Routes of this height span the whole plane. On the corrected potential one of them has 2 moves, of 3.3 and 3.2 Å, and advances by (2.8, -4.9) Å."}, "sites_and_saddles_in_r²SCAN+rVV10": {"lowest site": {"place": "an hcp hollow (above an atom of the second layer)", "nearest_neighbours_A": "3 Al at 2.51, 2 Pb at 2.96, 1 Pb at 2.97", "height_over_the_clean_slab's_outermost_atom_A": 0.39, "most_displaced_atom_of_the_slab": "Pb, by 0.38 Å", "adatom's_Bader_charge_e": -1.62, "adatom's_Hirshfeld_moment_muB": 1.29, "cell's_moment_muB": 1.31, "change_in_the_work_function_eV": 0.04, "atoms_around_the_adatom_A": "Mo 0.00 0.00 0.00; Al 1.51 0.87 -1.80; Al -1.51 0.87 -1.80; Al 0.00 -1.74 -1.80; Pb -2.56 -1.48 -0.16; Pb 2.56 -1.48 -0.16; Pb 0.00 2.96 -0.17; Al 0.00 0.00 -4.04"}, "saddle of the hop": {"energy_over_the_lowest_site_eV": 0.841, "nearest_neighbours_A": "1 Al at 2.33, 1 Al at 2.72, 1 Al at 2.78, 1 Al at 2.91, 1 Pb at 2.92, 1 Pb at 3.00", "height_over_the_clean_slab's_outermost_atom_A": 0.25, "most_displaced_atom_of_the_slab": "Al, by 0.73 Å", "adatom's_Hirshfeld_moment_muB": 1.39, "cell's_moment_muB": 1.24, "change_in_the_work_function_eV": 0.06, "adatom's_rough_share_of_the_motion_along_the_path": 0.3, "atoms_around_the_adatom_A": "Mo 0.00 0.00 0.00; Al 0.37 -0.35 -2.27; Al -2.32 0.12 -1.41; Al 1.24 2.10 -1.34; Al -1.10 -2.38 -1.26; Pb -1.37 2.57 0.18; Pb 1.64 -2.50 0.15; Al 2.91 -0.14 -1.35"}, "end of the exchange": {"energy_over_the_lowest_site_eV": -2.82, "nearest_neighbours_A": "3 Al at 2.63, 2 Al at 2.73, 2 Al at 2.74, 2 Al at 2.77", "height_over_the_clean_slab's_outermost_atom_A": -1.57, "most_displaced_atom_of_the_slab": "Pb, by 3.29 Å, with its neighbours 2 Al at 2.89, 1 Al at 2.97, 2 Pb at 3.48 Å", "adatom's_Hirshfeld_moment_muB": 0.0, "change_in_the_work_function_eV": 0.03, "atoms_around_the_adatom_A": "Mo 0.00 0.00 0.00; Al -1.40 -0.78 -2.08; Al 1.40 -0.78 -2.08; Al 0.00 1.63 -2.06; Al 1.36 2.35 0.27; Al -1.36 2.35 0.27; Al 1.42 -2.33 0.20; Al -1.42 -2.33 0.20; Al -2.76 0.03 0.24; Al 2.76 0.03 0.24; Al 0.00 -3.27 -2.04; Al 2.85 1.67 -2.05; Al -2.85 1.67 -2.05; Pb 0.00 -3.11 2.59"}, "other site 1": {"energy_over_the_lowest_site_eV": 0.194, "place": "an fcc hollow (above no atom of the second layer)", "nearest_neighbours_A": "3 Al at 2.51, 3 Pb at 2.93", "height_over_the_clean_slab's_outermost_atom_A": 0.44, "most_displaced_atom_of_the_slab": "Pb, by 0.44 Å", "adatom's_Bader_charge_e": -1.59, "adatom's_Hirshfeld_moment_muB": 1.16, "cell's_moment_muB": 1.16, "change_in_the_work_function_eV": 0.05, "atoms_around_the_adatom_A": "Mo 0.00 0.00 0.00; Al 1.47 -0.84 -1.85; Al -0.01 1.70 -1.85; Al -1.48 -0.85 -1.85; Pb -2.54 1.45 -0.17; Pb 0.00 -2.93 -0.18; Pb 2.53 1.48 -0.18"}, "other site 2": {"energy_over_the_lowest_site_eV": 0.828, "nearest_neighbours_A": "1 Al at 2.31, 2 Al at 2.85, 1 Al at 2.86, 1 Al at 2.87, 2 Pb at 2.97", "height_over_the_clean_slab's_outermost_atom_A": 0.24, "most_displaced_atom_of_the_slab": "Al, by 0.72 Å", "adatom's_Hirshfeld_moment_muB": 1.2, "cell's_moment_muB": 1.08, "change_in_the_work_function_eV": 0.07, "atoms_around_the_adatom_A": "Mo 0.00 0.00 0.00; Al 0.00 0.02 -2.31; Al 2.53 -0.13 -1.30; Al 1.15 2.27 -1.29; Al -1.15 -2.26 -1.31; Al -2.55 0.13 -1.31; Pb 1.49 -2.56 0.21; Pb -1.47 2.57 0.21"}, "rearranged structure": {"energy_over_the_lowest_site_eV": -2.974, "nearest_neighbours_A": "1 Al at 2.67, 2 Al at 2.69, 4 Al at 2.75, 2 Al at 2.79, 1 Pb at 2.81", "height_over_the_clean_slab's_outermost_atom_A": -1.5, "most_displaced_atom_of_the_slab": "Pb, by 1.66 Å, with its neighbours 1 Mo at 2.81, 2 Al at 2.98 Å", "adatom's_Bader_charge_e": -1.83, "adatom's_Hirshfeld_moment_muB": 0.0, "change_in_the_work_function_eV": 0.03, "atoms_around_the_adatom_A": "Mo 0.00 0.00 0.00; Al -1.39 -0.80 -2.14; Al 0.00 1.62 -2.15; Al 1.41 -0.81 -2.15; Al -1.35 2.38 0.17; Al 1.39 -2.36 0.17; Al 2.75 0.02 0.16; Al 1.39 2.37 0.16; Al -2.79 0.05 0.10; Al -1.35 -2.44 0.10; Pb -1.15 -0.67 2.48; Al 2.86 1.65 -2.14; Al -2.84 1.66 -2.15; Al 0.02 -3.29 -2.15"}}, "clean_surface": {"work_function_eV": {"r²SCAN+rVV10": 3.82, "PBEsol": 3.85, "RPBE": 3.54}}, "free_atom": {"moment_muB": {"r²SCAN+rVV10": 6.0, "PBEsol": 6.0, "RPBE": 6.0}}, "notes_on_the_results": {"doubts": ["The search met a structure in which the atom has gone beneath the surface, or displaced or reacted with its atoms, and which is 2.97 eV lower in r²SCAN+rVV10. So any barriers are those of a metastable adatom, and the barrier to that structure, which wasn't calculated, may be lower.", "The methods give the adatom unlike spins at its lowest site, with 1.3 μB in r²SCAN+rVV10, 0.0 μB in PBEsol and 0.2 μB in RPBE."]}, "run_times": ["r²SCAN+rVV10 relaxation of a bulk metal in the DFT code (1 atoms): 7 s on 8 vCPUs (AMD EPYC).", "r²SCAN+rVV10 relaxation of a clean slab (64 atoms): 127 s on 16 vCPUs (AMD EPYC).", "search for sites and paths on the learned potential PET-MAD-S v1.6.0 (65 atoms): 748 s on 8 vCPUs (Intel Xeon).", "r²SCAN+rVV10 single points that steer the search in the DFT code, 15 runs (65 atoms): 10 to 15 s each on one H100.", "search for sites and paths on the learned potential PET-MAD-S v1.6.0, corrected to the DFT points so far, 7 runs (65 atoms): 536 to 916 s each on 8 vCPUs (AMD EPYC, Intel Xeon).", "r²SCAN+rVV10 points that settle a minimum, and its search for lower states, in the DFT code, 5 runs (65 atoms): 27 to 33 s each on one H100.", "r²SCAN+rVV10 points that settle a saddle, and its search for lower states, in the DFT code, 6 runs (65 atoms): 27 to 41 s each on one H100.", "r²SCAN+rVV10 single point of a clean slab, with the search for lower states, in the DFT code (64 atoms): 14 s on one H100.", "r²SCAN+rVV10 states of a free atom in the DFT code (1 atoms): 25 s on 8 vCPUs (AMD EPYC).", "PBEsol relaxation of a bulk metal in the DFT code (1 atoms): 5 s on 8 vCPUs (AMD EPYC).", "PBEsol relaxation of a clean slab, 2 runs (64 atoms): 13 to 14 s each on one H100.", "PBEsol single point of a clean slab, with the search for lower states, in the DFT code (64 atoms): 12 s on one H100.", "PBEsol states of a free atom in the DFT code (1 atoms): 10 s on 8 vCPUs (AMD EPYC).", "PBEsol points that settle a minimum, and its search for lower states, in the DFT code, 2 runs (65 atoms): 29 to 37 s each on one H100.", "PBEsol points that settle a saddle, and its search for lower states, in the DFT code, 2 runs (65 atoms): 38 to 41 s each on one H100.", "RPBE relaxation of a bulk metal in the DFT code (1 atoms): 6 s on 8 vCPUs (AMD EPYC).", "RPBE relaxation of a clean slab, 2 runs (64 atoms): 9 to 14 s each on one H100.", "RPBE single point of a clean slab, with the search for lower states, in the DFT code (64 atoms): 17 s on one H100.", "RPBE states of a free atom in the DFT code (1 atoms): 9 s on 8 vCPUs (AMD EPYC).", "RPBE points that settle a minimum, and its search for lower states, in the DFT code, 2 runs (65 atoms): 24 to 42 s each on one H100.", "RPBE points that settle a saddle, and its search for lower states, in the DFT code, 2 runs (65 atoms): 80 to 105 s each on one H100."]}